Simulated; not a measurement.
{"material": "Ti₃AlC₂ on SiGe(001)", "family": "metallic compounds on silicon and germanium", "design": {"semiconductor": "SiGe", "face": "(001)", "contact": "Ti3AlC2"}, "name": "Ti₃AlC₂ on SiGe(001)", "semiconductor": "SiGe", "semiconductor_face": "(001)", "contact": "Ti3AlC2", "contact_structure": "MAX phase", "contact_space_group": "P6_3/mmc", "spin": "none, so any magnetic order is left out", "terminating_element": null, "segregated_element": null, "method": "Periodic cells of alternating semiconductor and contact, each with two interfaces and its own orientation of the contact, which takes the strain. The learned potential PET-MAD chose each cell's endings and arrangement. Our DFT code then relaxed all but the semiconductor's middle in r²SCAN (PAW, 480 eV). A barrier joins r²SCAN's Fermi level to the bulk's HSE06 band edges through the electrostatic potential in that middle, with spin–orbit coupling in the valence edge. It and the interface energy are means of the cell's two interfaces. The interface energy is against the bulk semiconductor and the strained contact, whose strain energy is the learned potential's, at the chemical potentials given, which are in the middle of any range that is left free, and against the pure element for any added atoms. That with no reservoir has each cell at the potentials that favour it least, of those that the two crystals allow. A relaxation has settled once its forces are under 0.12 eV/Å and the next step promises under 0.03 eV, or once they are under 0.35 eV/Å and two steps have gained under 0.03 eV.", "check_against_measurements": {"summary": "This method failed its comparison with measurements on such contacts. Against published barriers of 12 compound contacts on Si and Ge, half of them sputtered nitrides and most with one reading, it was 0.30 eV off (root mean square). The difference between two contacts was 0.36 eV off, which is worse than the 0.26 eV of predicting none, and had the right sign in only 7 of 18 pairs that differ by 0.2 eV or more. Three of the nitrides, including the worst miss, had an amorphous layer at the interface, which the calculation lacks, but it fails without them too. SiGe and interface energies are unchecked. So these values are this method's, and aren't known to be a real contact's.", "properties": {}}, "notes": ["every interface is clean and at 0 K; the search lets the outer 3 to 4 Å of each crystal mix, which for a reactive metal can take up most or all of the contact, as that may be only 11 Å thick", "the search is short and can miss the lowest arrangement, and the barriers have no image lowering or band bending", "the k-mesh is shifted to leave out the zone's centre, so states at a band's very edge aren't sampled; a negative barrier means that the Fermi level lies in the band, and its size is rough", "VASP supplied the band edges' small steps from the k-mesh to the true extrema, and the spin–orbit shift", "SiGe is an ordered crystal, which stands for the alloy with equal parts"], "caution": "Some of these results are doubtful; see the notes after them.", "electron_barrier_eV": 0.6, "hole_barrier_eV": 0.44, "hse06_band_gap_eV": 1.03, "interface_energy_J_per_m2": -0.66, "interface_energy_with_no_reservoir_J_per_m2": 1.37, "values_are": "means over the cells", "cells_without_a_result": 0, "barrier_standard_error_eV": 0.14, "barrier_standard_error_is": "from the 0.14 eV by which such a contact's cells usually scatter", "chemical_potentials_against_the_elements_eV": {"Si": 0.01, "Ge": 0.01, "Ti": -0.61, "Al": -1.87, "C": -0.93}, "cells": [{"contact_face": "(0001)", "contact_strains_percent": [4.3, 0.4], "area_angstrom2": 76.9, "formula": "C54Al18Ge40Si39Ti83", "electron_barrier_eV": 0.6, "hole_barrier_eV": 0.44, "interface_energy_J_per_m2": -0.66, "rough_electron_barriers_at_the_semiconductors_upper_and_lower_faces_from_the_field_in_its_middle_eV": [0.67, 0.52], "depth_of_the_deepest_atom_whose_bonding_differs_from_the_bulks_angstrom": 4.2, "k_mesh": [6, 2, 1], "largest_force_eV_per_angstrom": 0.091, "relaxation_settled": true, "thickest_mixed_layer_angstrom": 0.6, "contact_atoms": 155, "contact_atoms_over_3.6_angstrom_from_the_semiconductors": 124, "structure_from_the_learned_potential": {"lattice_angstrom": [[3.921, 3.921, 0.0], [-11.762, 7.841, 0.0], [5.182, -4.032, 47.273]], "species": ["Ti", "Ti", "Ti", "Ti", "Ti", "Ti", "Ti", "Ti", "Ti", "C", "C", "C", "C", "C", "C", "C", "C", "C", "Ti", "Ti", "Ti", "Ti", "Ti", "Ti", "Ti", "Ti", "Ti", "Si", "Ge", "Ge", "Ge", "Ge", "Ge", "Ti", "Si", "Si", "Si", "Si", "Si", "Ge", "Ge", "Ge", "Ge", "Ge", "Si", "Si", "Si", "Si", "Si", "Ge", "Ge", "Ge", "Ge", "Ge", "Si", "Si", "Si", "Si", "Si", "Ge", "Ge", "Ge", "Ge", "Ge", "Si", "Si", "Si", "Si", "Si", "Ge", "Ge", "Ge", "Ge", "Ge", "Si", "Si", "Si", "Si", "Si", "Ge", "Ge", "Ge", "Ge", "Ge", "Si", "Si", "Si", "Si", "Si", "Ge", "Ge", "Ge", "Ge", "Ge", "Si", "Si", "Si", "Si", "Si", "Ti", "Ge", "Ge", "Ge", "Si", "Ge", "Si", "Si", "Ge", "Ti", "Ti", "Ti", "Ti", "Ti", "Ti", "Ti", "Ti", "Ti", "C", "C", "C", "C", "C", "C", "C", "C", "C", "Ti", "Ti", "Ti", "Ti", "Ti", "Ti", "Ti", "Ti", "Ti", "C", "C", "C", "C", "C", "C", "C", "C", "C", "Ti", "Ti", "Ti", "Ti", "Ti", "Ti", "Ti", "Ti", "Ti", "Al", "Al", "Al", "Al", "Al", "Al", "Al", "Al", "Al", "Ti", "Ti", "Ti", "Ti", "Ti", "Ti", "Ti", "Ti", "Ti", "C", "C", "C", "C", "C", "C", "C", "C", "C", "Ti", "Ti", "Ti", "Ti", "Ti", "Ti", "Ti", "Ti", "Ti", "C", "C", "C", "C", "C", "C", "C", "C", "C", "Ti", "Ti", "Ti", "Ti", "Ti", "Ti", "Ti", "Ti", "Ti", "Al", "Al", "Al", "Al", "Al", "Al", "Al", "Al", "Al", "Ti", "Ti", "Ti", "Ti", "Ti", "Ti", "Ti", "Ti", "Ti", "C", "C", "C", "C", "C", "C", "C", "C", "C"], "cartesian_positions_angstrom": [[-5.024, 6.511, -15.051], [-2.83, 4.302, -15.046], [-1.982, 7.336, -15.043], [2.372, 2.992, -15.006], [-8.087, 5.627, -15.023], [-0.663, 2.118, -15.005], [-10.244, 7.782, -15.001], [-7.195, 8.655, -15.006], [0.195, 5.16, -15.008], [-6.348, 5.195, -13.802], [-7.628, 10.386, -13.769], [-3.27, 6.056, -13.787], [-4.17, 2.962, -13.768], [1.087, 1.692, -13.697], [-5.468, 8.244, -13.698], [1.945, 4.713, -13.679], [-8.498, 7.353, -13.681], [-1.102, 3.87, -13.684], [-4.603, 4.745, -12.809], [-0.205, 0.357, -12.698], [-8.902, 9.126, -12.698], [-3.7, 7.81, -12.702], [-2.449, 2.568, -12.706], [-6.722, 6.86, -12.672], [0.609, 3.441, -12.647], [-5.888, 9.967, -12.637], [-1.61, 5.604, -12.631], [-3.307, 4.072, -10.727], [-4.407, 6.4, -10.666], [-7.97, 5.772, -10.576], [-7.882, 10.384, -10.534], [-0.031, 1.713, -10.444], [0.204, 5.457, -10.454], [-5.879, 3.854, -10.228], [-1.96, 5.413, -9.343], [-9.786, 9.828, -9.141], [-5.963, 9.901, -9.15], [-6.127, 6.111, -9.046], [-1.882, 1.812, -8.933], [-9.749, 7.886, -7.701], [-1.964, 7.843, -7.687], [-5.959, 8.005, -7.628], [1.978, 3.811, -7.578], [-1.933, 3.805, -7.583], [0.048, -0.009, -6.263], [-3.928, 7.85, -6.288], [-7.872, 7.859, -6.225], [0.02, 3.908, -6.218], [-3.938, 3.923, -6.26], [0.0, 1.96, -4.852], [-7.841, 5.881, -4.852], [-7.841, 9.802, -4.852], [0.0, 5.881, -4.852], [-3.921, 5.881, -4.852], [-5.881, 9.802, -3.465], [-1.96, 5.881, -3.465], [-5.881, 5.881, -3.465], [1.96, 1.96, -3.465], [-1.96, 1.96, -3.465], [-9.802, 7.841, -2.079], [-5.881, 3.921, -2.079], [-5.881, 7.841, -2.079], [1.96, 3.921, -2.079], [-1.96, 3.921, -2.079], [-3.921, 7.841, -0.693], [0.0, 3.921, -0.693], [-3.921, 3.921, -0.693], [-7.841, 7.841, -0.693], [0.0, 0.0, -0.693], [-7.841, 5.881, 0.693], [0.0, 5.881, 0.693], [-3.921, 5.881, 0.693], [-7.841, 9.802, 0.693], [0.0, 1.96, 0.693], [-1.96, 5.881, 2.079], [1.96, 1.96, 2.079], [-1.96, 1.96, 2.079], [-5.881, 5.881, 2.079], [-5.881, 9.802, 2.079], [-5.881, 3.921, 3.465], [1.96, 3.921, 3.465], [-1.96, 3.921, 3.465], [-5.881, 7.841, 3.465], [-9.802, 7.841, 3.465], [0.0, 3.921, 4.852], [-7.841, 7.841, 4.852], [0.0, 0.0, 4.852], [-3.921, 3.921, 4.852], [-3.921, 7.841, 4.852], [0.043, 5.895, 6.165], [-7.981, 9.811, 6.23], [0.036, 1.948, 6.273], [-3.814, 5.887, 6.243], [-7.808, 5.86, 6.294], [-1.81, 5.935, 7.624], [-6.037, 9.857, 7.606], [1.922, 2.047, 7.91], [-5.443, 5.948, 8.005], [-1.999, 2.16, 7.593], [-7.782, 5.897, 8.93], [-5.326, 3.81, 9.19], [-9.629, 7.865, 9.2], [3.337, 3.432, 9.456], [1.281, 4.993, 9.524], [-1.995, 4.075, 9.126], [-6.3, 8.29, 9.398], [0.199, 2.795, 9.455], [-3.986, 7.199, 9.474], [-1.078, 1.17, 11.536], [1.911, 2.045, 11.496], [-5.509, 5.553, 11.429], [-3.325, 3.274, 11.412], [-7.73, 7.653, 11.472], [-6.817, 10.695, 11.488], [-0.26, 4.2, 11.506], [-2.466, 6.402, 11.502], [-4.678, 8.567, 11.562], [0.633, 0.704, 12.566], [-8.124, 9.413, 12.548], [-3.768, 5.058, 12.467], [1.485, 3.765, 12.578], [-1.59, 2.904, 12.552], [-2.878, 8.128, 12.541], [-5.965, 7.23, 12.562], [-0.704, 5.958, 12.522], [-9.009, 6.38, 12.59], [3.212, 3.321, 13.85], [-9.423, 8.12, 13.84], [0.172, 2.463, 13.854], [-5.056, 3.777, 13.8], [1.038, 5.515, 13.833], [-7.239, 5.938, 13.829], [-2.028, 4.636, 13.809], [-6.398, 8.98, 13.85], [-4.204, 6.796, 13.83], [-0.279, 4.202, 15.106], [-1.145, 1.151, 15.118], [-2.456, 6.374, 15.094], [-3.326, 3.33, 15.099], [-4.636, 8.542, 15.111], [-5.501, 5.499, 15.106], [-6.814, 10.726, 15.128], [-7.685, 7.674, 15.127], [1.903, 2.021, 15.129], [-1.582, 2.899, 16.156], [1.467, 3.771, 16.165], [-3.756, 5.069, 16.151], [-0.714, 5.945, 16.144], [-5.934, 7.241, 16.164], [-2.887, 8.112, 16.148], [-8.117, 9.423, 16.176], [-8.986, 6.367, 16.165], [0.596, 0.713, 16.17], [-2.011, 4.644, 18.434], [1.032, 5.518, 18.436], [-4.185, 6.815, 18.436], [-5.062, 3.767, 18.433], [-6.364, 8.993, 18.442], [-7.238, 5.938, 18.438], [3.214, 3.336, 18.443], [-9.418, 8.119, 18.443], [0.163, 2.466, 18.44], [-1.58, 2.894, 20.715], [1.469, 3.766, 20.715], [-3.758, 5.071, 20.714], [-0.709, 5.943, 20.715], [-5.935, 7.248, 20.715], [-2.886, 8.12, 20.715], [-8.114, 9.427, 20.715], [-8.985, 6.377, 20.716], [0.598, 0.716, 20.716], [-0.276, 4.197, 21.762], [-1.147, 1.148, 21.762], [-2.454, 6.374, 21.761], [-3.325, 3.325, 21.761], [-4.632, 8.551, 21.762], [-5.503, 5.502, 21.761], [-6.81, 10.73, 21.762], [-7.681, 7.68, 21.762], [1.902, 2.018, 21.762], [-2.017, 4.636, 23.042], [1.032, 5.507, 23.043], [-4.195, 6.813, 23.042], [-5.066, 3.764, 23.042], [-6.373, 8.99, 23.043], [-7.244, 5.942, 23.043], [3.211, 3.328, 23.043], [-9.422, 8.12, 23.043], [0.161, 2.458, 23.043], [-1.579, 2.894, 24.324], [1.47, 3.765, 24.325], [-3.757, 5.072, 24.324], [-0.708, 5.944, 24.324], [-5.935, 7.249, 24.325], [-2.885, 8.121, 24.324], [-8.113, 9.427, 24.325], [-8.984, 6.378, 24.324], [0.6, 0.715, 24.324], [-0.276, 4.198, 25.371], [-1.147, 1.148, 25.371], [-2.454, 6.376, 25.371], [-3.326, 3.327, 25.371], [-4.631, 8.553, 25.371], [-5.503, 5.504, 25.372], [-6.809, 10.731, 25.371], [-7.68, 7.681, 25.372], [1.903, 2.019, 25.372], [-2.029, 4.634, 27.65], [1.025, 5.503, 27.647], [-4.202, 6.805, 27.655], [-5.077, 3.756, 27.653], [-6.374, 8.978, 27.652], [-7.249, 5.925, 27.653], [3.208, 3.319, 27.647], [-9.426, 8.104, 27.648], [0.151, 2.45, 27.645], [-0.284, 4.2, 29.917], [-1.15, 1.144, 29.919], [-2.462, 6.371, 29.937], [-3.332, 3.326, 29.926], [-4.634, 8.54, 29.94], [-5.508, 5.491, 29.937], [-6.809, 10.72, 29.924], [-7.68, 7.664, 29.926], [1.897, 2.009, 29.912], [-1.586, 2.893, 30.964], [1.463, 3.765, 30.956], [-3.76, 5.064, 30.98], [-0.714, 5.94, 30.972], [-5.941, 7.234, 30.986], [-2.889, 8.113, 30.99], [-8.115, 9.411, 30.961], [-8.985, 6.362, 30.982], [0.599, 0.71, 30.962]]}, "structure_relaxed_in_r2scan": {"lattice_angstrom": [[3.921, 3.921, 0.0], [-11.762, 7.841, 0.0], [5.195, -4.026, 47.275]], "species": ["Ti", "Ti", "Ti", "Ti", "Ti", "Ti", "Ti", "Ti", "Ti", "C", "C", "C", "C", "C", "C", "C", "C", "C", "Ti", "Ti", "Ti", "Ti", "Ti", "Ti", "Ti", "Ti", "Ti", "Si", "Ge", "Ge", "Ge", "Ge", "Ge", "Ti", "Si", "Si", "Si", "Si", "Si", "Ge", "Ge", "Ge", "Ge", "Ge", "Si", "Si", "Si", "Si", "Si", "Ge", "Ge", "Ge", "Ge", "Ge", "Si", "Si", "Si", "Si", "Si", "Ge", "Ge", "Ge", "Ge", "Ge", "Si", "Si", "Si", "Si", "Si", "Ge", "Ge", "Ge", "Ge", "Ge", "Si", "Si", "Si", "Si", "Si", "Ge", "Ge", "Ge", "Ge", "Ge", "Si", "Si", "Si", "Si", "Si", "Ge", "Ge", "Ge", "Ge", "Ge", "Si", "Si", "Si", "Si", "Si", "Ti", "Ge", "Ge", "Ge", "Si", "Ge", "Si", "Si", "Ge", "Ti", "Ti", "Ti", "Ti", "Ti", "Ti", "Ti", "Ti", "Ti", "C", "C", "C", "C", "C", "C", "C", "C", "C", "Ti", "Ti", "Ti", "Ti", "Ti", "Ti", "Ti", "Ti", "Ti", "C", "C", "C", "C", "C", "C", "C", "C", "C", "Ti", "Ti", "Ti", "Ti", "Ti", "Ti", "Ti", "Ti", "Ti", "Al", "Al", "Al", "Al", "Al", "Al", "Al", "Al", "Al", "Ti", "Ti", "Ti", "Ti", "Ti", "Ti", "Ti", "Ti", "Ti", "C", "C", "C", "C", "C", "C", "C", "C", "C", "Ti", "Ti", "Ti", "Ti", "Ti", "Ti", "Ti", "Ti", "Ti", "C", "C", "C", "C", "C", "C", "C", "C", "C", "Ti", "Ti", "Ti", "Ti", "Ti", "Ti", "Ti", "Ti", "Ti", "Al", "Al", "Al", "Al", "Al", "Al", "Al", "Al", "Al", "Ti", "Ti", "Ti", "Ti", "Ti", "Ti", "Ti", "Ti", "Ti", "C", "C", "C", "C", "C", "C", "C", "C", "C"], "cartesian_positions_angstrom": [[-5.031, 6.499, -15.046], [-2.856, 4.292, -15.036], [-1.996, 7.338, -15.04], [2.362, 2.987, -14.989], [-8.086, 5.616, -15.018], [-0.678, 2.121, -14.991], [-10.259, 7.782, -14.995], [-7.206, 8.653, -14.996], [0.186, 5.166, -15.0], [-6.359, 5.189, -13.788], [-7.65, 10.369, -13.756], [-3.291, 6.047, -13.788], [-4.184, 2.963, -13.76], [1.066, 1.68, -13.677], [-5.471, 8.238, -13.702], [1.932, 4.72, -13.672], [-8.52, 7.346, -13.689], [-1.124, 3.864, -13.676], [-4.622, 4.739, -12.794], [-0.23, 0.349, -12.692], [-8.914, 9.106, -12.662], [-3.701, 7.802, -12.698], [-2.472, 2.564, -12.682], [-6.74, 6.869, -12.673], [0.595, 3.439, -12.645], [-5.917, 9.962, -12.65], [-1.628, 5.615, -12.654], [-3.333, 4.046, -10.706], [-4.445, 6.407, -10.682], [-7.962, 5.81, -10.565], [-7.828, 10.401, -10.523], [-0.034, 1.726, -10.443], [0.177, 5.443, -10.46], [-5.903, 3.881, -10.224], [-2.016, 5.44, -9.342], [-9.766, 9.816, -9.138], [-5.939, 9.892, -9.119], [-6.105, 6.121, -9.012], [-1.896, 1.836, -8.943], [-9.739, 7.883, -7.683], [-1.933, 7.84, -7.677], [-5.944, 8.003, -7.595], [1.982, 3.823, -7.597], [-1.925, 3.831, -7.587], [0.047, -0.009, -6.263], [-3.906, 7.85, -6.282], [-7.864, 7.858, -6.21], [0.028, 3.906, -6.218], [-3.918, 3.922, -6.249], [0.0, 1.96, -4.852], [-7.841, 5.881, -4.852], [-7.841, 9.802, -4.852], [0.0, 5.881, -4.852], [-3.921, 5.881, -4.852], [-5.881, 9.802, -3.465], [-1.96, 5.881, -3.465], [-5.881, 5.881, -3.465], [1.96, 1.96, -3.465], [-1.96, 1.96, -3.465], [-9.802, 7.841, -2.079], [-5.881, 3.921, -2.079], [-5.881, 7.841, -2.079], [1.96, 3.921, -2.079], [-1.96, 3.921, -2.079], [-3.921, 7.841, -0.693], [0.0, 3.921, -0.693], [-3.921, 3.921, -0.693], [-7.841, 7.841, -0.693], [0.0, 0.0, -0.693], [-7.841, 5.881, 0.693], [0.0, 5.881, 0.693], [-3.921, 5.881, 0.693], [-7.841, 9.802, 0.693], [0.0, 1.96, 0.693], [-1.96, 5.881, 2.079], [1.96, 1.96, 2.079], [-1.96, 1.96, 2.079], [-5.881, 5.881, 2.079], [-5.881, 9.802, 2.079], [-5.881, 3.921, 3.465], [1.96, 3.921, 3.465], [-1.96, 3.921, 3.465], [-5.881, 7.841, 3.465], [-9.802, 7.841, 3.465], [0.0, 3.921, 4.852], [-7.841, 7.841, 4.852], [0.0, 0.0, 4.852], [-3.921, 3.921, 4.852], [-3.921, 7.841, 4.852], [0.044, 5.897, 6.165], [-7.99, 9.804, 6.234], [0.023, 1.944, 6.268], [-3.828, 5.89, 6.246], [-7.83, 5.858, 6.29], [-1.815, 5.964, 7.615], [-6.046, 9.813, 7.598], [1.88, 2.031, 7.911], [-5.468, 6.009, 7.998], [-1.999, 2.197, 7.593], [-7.794, 5.922, 8.934], [-5.342, 3.834, 9.189], [-9.682, 7.832, 9.188], [3.349, 3.348, 9.484], [1.347, 4.97, 9.503], [-2.009, 4.119, 9.144], [-6.278, 8.238, 9.382], [0.149, 2.802, 9.454], [-3.959, 7.214, 9.475], [-1.074, 1.171, 11.542], [1.921, 2.053, 11.519], [-5.519, 5.571, 11.44], [-3.316, 3.302, 11.426], [-7.728, 7.654, 11.466], [-6.804, 10.698, 11.505], [-0.248, 4.212, 11.49], [-2.458, 6.409, 11.482], [-4.67, 8.573, 11.559], [0.635, 0.71, 12.563], [-8.121, 9.419, 12.556], [-3.769, 5.082, 12.471], [1.49, 3.767, 12.579], [-1.575, 2.91, 12.543], [-2.877, 8.129, 12.538], [-5.959, 7.244, 12.568], [-0.7, 5.968, 12.508], [-8.995, 6.382, 12.587], [3.224, 3.325, 13.846], [-9.428, 8.117, 13.838], [0.17, 2.476, 13.84], [-5.06, 3.771, 13.789], [1.038, 5.523, 13.82], [-7.245, 5.946, 13.825], [-2.022, 4.638, 13.801], [-6.397, 8.977, 13.847], [-4.198, 6.811, 13.824], [-0.28, 4.205, 15.102], [-1.148, 1.153, 15.119], [-2.459, 6.373, 15.094], [-3.328, 3.331, 15.093], [-4.637, 8.543, 15.118], [-5.503, 5.499, 15.101], [-6.817, 10.727, 15.131], [-7.687, 7.675, 15.13], [1.9, 2.022, 15.131], [-1.586, 2.9, 16.161], [1.462, 3.774, 16.17], [-3.758, 5.068, 16.148], [-0.713, 5.948, 16.147], [-5.937, 7.238, 16.171], [-2.883, 8.116, 16.153], [-8.121, 9.422, 16.181], [-8.989, 6.366, 16.173], [0.595, 0.718, 16.174], [-2.0, 4.654, 18.43], [1.043, 5.532, 18.433], [-4.174, 6.825, 18.432], [-5.047, 3.781, 18.428], [-6.356, 9.005, 18.441], [-7.227, 5.949, 18.436], [3.222, 3.347, 18.439], [-9.408, 8.13, 18.441], [0.171, 2.48, 18.436], [-1.584, 2.892, 20.708], [1.465, 3.763, 20.708], [-3.761, 5.069, 20.708], [-0.712, 5.941, 20.708], [-5.939, 7.247, 20.708], [-2.89, 8.118, 20.708], [-8.118, 9.426, 20.708], [-8.988, 6.375, 20.709], [0.595, 0.713, 20.709], [-0.28, 4.195, 21.758], [-1.152, 1.146, 21.758], [-2.458, 6.372, 21.758], [-3.329, 3.323, 21.758], [-4.635, 8.55, 21.758], [-5.507, 5.501, 21.757], [-6.814, 10.729, 21.758], [-7.685, 7.679, 21.758], [1.898, 2.017, 21.758], [-2.018, 4.635, 23.045], [1.031, 5.506, 23.045], [-4.195, 6.812, 23.045], [-5.067, 3.763, 23.045], [-6.373, 8.99, 23.045], [-7.244, 5.94, 23.044], [3.21, 3.327, 23.045], [-9.423, 8.119, 23.045], [0.161, 2.456, 23.045], [-1.578, 2.896, 24.331], [1.471, 3.767, 24.331], [-3.756, 5.075, 24.331], [-0.707, 5.946, 24.331], [-5.933, 7.252, 24.331], [-2.884, 8.123, 24.331], [-8.111, 9.429, 24.331], [-8.982, 6.38, 24.331], [0.601, 0.717, 24.331], [-0.275, 4.2, 25.381], [-1.146, 1.15, 25.381], [-2.452, 6.379, 25.382], [-3.324, 3.329, 25.381], [-4.629, 8.554, 25.381], [-5.501, 5.506, 25.382], [-6.808, 10.732, 25.381], [-7.678, 7.682, 25.382], [1.904, 2.02, 25.382], [-2.043, 4.623, 27.656], [1.014, 5.494, 27.652], [-4.215, 6.795, 27.66], [-5.088, 3.748, 27.66], [-6.386, 8.967, 27.656], [-7.262, 5.914, 27.66], [3.199, 3.309, 27.649], [-9.435, 8.095, 27.653], [0.141, 2.442, 27.649], [-0.28, 4.206, 29.92], [-1.145, 1.148, 29.911], [-2.457, 6.378, 29.939], [-3.326, 3.33, 29.932], [-4.629, 8.545, 29.945], [-5.504, 5.5, 29.944], [-6.803, 10.72, 29.92], [-7.674, 7.672, 29.931], [1.908, 2.017, 29.91], [-1.581, 2.899, 30.968], [1.467, 3.77, 30.957], [-3.76, 5.069, 30.988], [-0.711, 5.947, 30.981], [-5.934, 7.242, 30.999], [-2.885, 8.12, 30.998], [-8.112, 9.416, 30.968], [-8.981, 6.37, 30.987], [0.6, 0.713, 30.955]]}}], "notes_on_the_results": {"notes": ["a negative interface energy may mean that the two crystals gain by reacting, or may come from where a free chemical potential was put in its range. The barrier is that of the arrangements found, and another search could give a different one", "the search could add or remove atoms at the chemical potentials given, as if from a reservoir, and the interface energy includes what that gained; had the two crystals been their only source, with pure elements left over, the same cells would give 1.37 J/m², or less if those elements reacted in turn"]}, "run_times": ["structure search with the learned potential PET-MAD, 2 runs (234 to 310 atoms): 1,600 to 1,895 s each on 16 vCPUs (AMD EPYC).", "r²SCAN relaxation in our DFT code (234 atoms): 226 s on 60 vCPUs (AMD EPYC).", "r²SCAN single point in our DFT code (234 atoms): 601 s on 60 vCPUs (AMD EPYC)."]}